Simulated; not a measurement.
{"film": "amorphous In–Ga–Zn oxide (In:Ga:Zn = 2:3:1)", "defect": "one added Cl", "method": "Plane-wave PAW DFT in our DFT code, at the one k-point (¼, ¼, ¼) and at the film's own fixed lattice. r²SCAN found the structures, with the middle of a smooth cutoff at 330 eV in the searches and then at 540 eV. HSE06, DD-PBE0 and HISS are single points at those structures, at 510 eV. DD-PBE0 has 1/ε∞ = 0.282 of exact exchange, by the film's calculated ε∞, and HISS is a double range-separated hybrid. An even number of electrons was relaxed without spin, and then tested for a lower magnetic state in r²SCAN, but not in the hybrids. \"HSE06, relaxed\" is no single point, but has each structure converged again in HSE06. At each charge DFT relaxed starting structures about the site. Where a first round of those gave a form of the wanted sort, with an even number of electrons, a learned potential proposed more. The lowest form of that sort was taken, which needn't be the lowest in the cell. Where hops were searched, it then settled, step by step, into any lower minimum that it reaches with its charge kept, either over less than 0.2 eV or, if that minimum is no hop away, by a way no higher than its lowest hop. The film wasn't annealed about it. Only the ion Cl⁻ was searched, between the film's atoms or in the place of an O that it pushes out. The first starts lay within about 3.5 Å of the chosen O, and were followed wherever they relaxed to. A formation energy has the Fermi level at the same method's conduction edge, counts Cl from ½Cl₂ at rest, and has Kumagai and Oba's correction for a charge's images. A site that has no such form, as one that traps nothing, has no value. Two sites that lead to one form count once. Each quantity is over the sites that have it in all the methods shown, if there are at least four, and a method that lacks over a fifth of its sites isn't shown. Any groups are by the metals about the defect's anion, or for a level or a filling about the O that was taken out.", "film's_making": "The film is modelled by 8 cubic, periodic and stoichiometric cells of 174 atoms, with no surface and no hydrogen of their own. A learned potential cooled each from a melt, at 10 K/ps from 1,900 to 700 K, at no pressure. r²SCAN relaxed the cells to zero pressure, though a cube keeps a shear stress of about 1 GPa, and aged them: it put a vacancy (neutral, and +2) or a proton at each O, or a hydride beside each metal atom, relaxed, undid that and relaxed again, and kept any form that was over 0.04 eV lower with no O–O or metal–metal bond. A wider search can still find lower ones. A sputtered or ALD film isn't made so, and its structure may differ.", "known_errors": {"levels": "At 30 sites of ten such defects in three compositions, r²SCAN's search was repeated with up to twice the starts and other random shakes. Of their 55 forms, 51 kept their energy within 0.05 eV. The other four differed by 0.3 to 0.5 eV (20 to 35% of r²SCAN's mean gap), two each way, so a search can miss a lower form. In cells four times as large, relaxed again in r²SCAN at the lower cutoff and with no new search, 55 formation energies moved by 0.13 eV, and 39 levels by 0.12 (root mean squares; both about 9% of that gap). Those of charged added O, of two holes and of two trapped electrons moved by up to 0.5. At the same structures, 16 r²SCAN levels differed in VASP by 0.04 eV, and 47 formation energies by 0.08 (root mean squares; 3 and 6% of that gap)."}, "lab_check": {"levels": "No energy or level of this defect in an amorphous film was compared with a measurement, so those and their trends with composition are unchecked. In crystals, the enthalpies of making ZnCl₂, GaCl₃ and InCl₃ from their metals' oxides and Cl₂, with O₂ given off, were compared with measured ones, at 298 K and with r²SCAN's harmonic modes. HSE06's were 0.06 eV off for each Cl (a root mean square; 25% of these small enthalpies), within our bar of 0.2 eV, r²SCAN's 28%, DD-PBE0's 24% and HISS's 9%. HSE06's changes between metals were off by 12% of the measured changes, within our bar of 50%. None has dispersion, which would lower these open crystals, so errors may cancel there. HSE06's gap of amorphous InGaZnO₄ is 21% under measured ones, and DD-PBE0's and HISS's are 8 to 9% over."}, "density_g/cm³": 5.81, "sites": "8 in 8 cells, each an O that was chosen at random, apart from its cell's others", "of_which_had_their_hops_searched,_and_so_could_settle_lower": 8, "mean_gap_eV": {"r²SCAN": 1.55, "HSE06": 2.67, "DD-PBE0": 3.68, "HISS": 3.62, "HSE06, relaxed": 2.73}, "the formation energy at charge −1, in eV": {"sites": 8, "mean": {"r²SCAN": -0.83, "HSE06": -0.69, "DD-PBE0": -1.18, "HISS": -1.25, "HSE06, relaxed": -0.72}, "standard_deviation": {"r²SCAN": 0.57, "HSE06": 0.64, "DD-PBE0": 0.66, "HISS": 0.76, "HSE06, relaxed": 0.65}, "least": {"r²SCAN": -1.85, "HSE06": -1.91, "DD-PBE0": -2.43, "HISS": -2.67, "HSE06, relaxed": -1.96}, "most": {"r²SCAN": 0.1, "HSE06": 0.27, "DD-PBE0": -0.19, "HISS": -0.19, "HSE06, relaxed": 0.24}}}